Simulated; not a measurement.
{"formula": "GeSb4Te7", "space_group": "P-3m1", "property": "vacancy", "of": {"defect": "Ge vacancy", "charge": 0}, "method": {"name": "r²SCAN+rVV10 supercell, relaxed in a fixed cell", "program": "dft", "known_error": "In 25 pure metals the vacancy's energy was 0.3 eV from the measured one on average and up to 1.1 eV off, and five vacancies other than O's in compounds with a gap were 0.2 to 1.1 eV too low; no alloy or metallic compound was checked, and of magnetic compounds only two oxides, whose O vacancies were 0.3 and 0.9 eV too high."}, "notes": ["It is in a supercell of 84 atoms that repeats every 11.3 Å.", "This functional tends to spread holes that may really be localised, with a distortion and a deep level, and no starting structure was made to localise a single one.", "Only the neutral defect was calculated, though in a crystal with a gap a charged one may cost less.", "The values leave out spin–orbit coupling.", "The remaining notes are on the crystal's structure and ground state.", "Without spin–orbit coupling, a narrow gap in r²SCAN+rVV10 of a compound of Sb, Te, Hg or Tl can be too wide as well as too narrow.", "With spin–orbit coupling a gap in r²SCAN+rVV10 is usually too narrow, so it needn't be nearer the real one than the gap without."], "caution": "Some of these results are doubtful; see the notes after them.", "values": {"formation_energy_with_its_atom_put_in_its_element_eV": -0.27, "the_same_with_no_atom_moved_eV": 0.04, "element_as": "Ge (space group Fd-3m)", "change_of_net_moment_muB": 0.0}, "structure": {"cell": {"a": 4.27, "c": 24.055}, "sites": [["Ge", "1a", 0, 0, 0], ["Sb", "2d", "1/3", "2/3", 0.1528], ["Sb", "2d", "1/3", "2/3", 0.4176], ["Te", "1b", 0, 0, 0.5], ["Te", "2c", 0, 0, 0.2234], ["Te", "2d", "1/3", "2/3", 0.6533], ["Te", "2d", "1/3", "2/3", 0.9304]], "relaxed_in": "r²SCAN+rVV10", "starting_structure": "a calculated one from the Materials Project"}, "ground_state": {"method": "r²SCAN+rVV10", "program": "dft", "energy_above_hull_meV_per_atom": 2, "magnetic_order": "none"}, "notes_on_the_results": {"notes": ["Since its energy is below zero, the perfect crystal would give up some Ge to the element.", "Relaxing moves the nearest atoms: 6 Te by 0.01 Å inwards.", "The crystal's gap in r²SCAN+rVV10 is 0.31 eV, and the vacancy leaves 2.0 holes in the valence band or near it. Electrons or holes crowd the band of so small a cell, and an estimate of that, 0.60 eV, has been taken off the energy. Even so, the vacancy's energy can lie 0.5 eV from a lone one's.", "A learned potential (PET-OMat) gave DFT its first guess, and found no other low minimum by pushing the atoms around this vacancy. Two further starting structures for DFT had a new bond between two of the vacancy's anions. Those gave no clearly lower form."]}, "run_times": {"this_property": ["The learned potential PET-OMat, relaxations of a supercell with a vacancy (83 atoms, 1 defect position): 38 s on 16 vCPUs (AMD EPYC).", "r²SCAN+rVV10 relaxation in a fixed cell, 4 runs (4 k-points): from 69 s (83 atoms, 5 steps) to 1.8 min (83 atoms, 8 steps) on 16 vCPUs (AMD EPYC), summing to 5.9 min.", "r²SCAN+rVV10 single point, 9 runs: from 24 s (12 atoms, 168 k-points) to 2.9 min (83 atoms, 4 k-points, spin-polarised) on 16 vCPUs (AMD EPYC), summing to 15 min.", "r²SCAN+rVV10 single point (12 atoms, 28 k-points): 11 s on 4 vCPUs (AMD EPYC).", "Together these used 5.7 vCPU-hours.", "Its runs, timed or not, include those on the perfect crystal, but not any shared ones behind its element's energy."]}}